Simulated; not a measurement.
{"formula": "IrSi3P2", "space_group": "P1", "property": "refractive index and optical absorption", "method": {"name": "r²SCAN by independent particles, moved to HSE06's gap, without excitons, local fields, phonons or spin–orbit coupling", "program": "dft", "known_error": "In our tests on 54 crystals with direct gaps over 1.2 eV, it missed the refractive index measured below the gap by 3% on average, while Abbe numbers were about a quarter too high, and absorption near the edge was often only half the measured."}, "notes": ["If p, d or f levels of Ir form a band edge, spin–orbit coupling mixes them, which can brighten a weak or forbidden transition, though not one that parity forbids, and can shrink the spread between polarisations.", "The onsets share the error of HSE06's gap. In our tests on nine compounds of Pd, Pt or Ir without moments, none an oxide, fluoride or chloride, HSE06 missed the measured gap by 0.3 eV on average, either way."], "caution": "Some of these results are doubtful; see the notes after them.", "structure": {"cell": {"a": 5.12, "b": 5.512, "c": 7.581, "alpha": 94.83, "beta": 93.4, "gamma": 109.32}, "sites": [["Ir", "1a", 0, 0, 0], ["Ir", "1a", 0.1248, 0.2476, 0.3958], ["Si", "1a", 0.1921, 0.7263, 0.8242], ["Si", "1a", 0.339, 0.998, 0.2262], ["Si", "1a", 0.4796, 0.2811, 0.6398], ["Si", "1a", 0.6946, 0.6108, 0.0847], ["Si", "1a", 0.7762, 0.2468, 0.1703], ["Si", "1a", 0.8132, 0.8711, 0.4942], ["P", "1a", 0.3161, 0.3879, 0.8979], ["P", "1a", 0.4302, 0.6502, 0.3099], ["P", "1a", 0.6303, 0.965, 0.7504], ["P", "1a", 0.9207, 0.5218, 0.5714]], "relaxed_in": "r²SCAN", "starting_structure": "a calculated one from the Alexandria database"}, "values": {"refractive_index_at_long_wavelengths": 3.66, "electronic_permittivity": 13.4, "refractive_index_at_589_nm": 4.5, "refractive_index_at_589_nm_by_polarisation": {"at 28° from a": 4.15, "at 11° from b": 4.45, "at 34° from c": 4.9}, "birefringence_at_long_wavelengths": 0.193, "birefringence_at_589_nm": 0.746, "abbe_number": null, "onset_of_direct_absorption_at_1_per_μm_eV": 1.86, "onset_above_band_gap_eV": 0.77, "onset_of_direct_absorption_at_10_per_μm_eV": 2.04, "direct_absorption_at_589_nm_per_μm": 12, "efficiency_of_an_ideal_solar_cell_0.5_μm_thick_by_direct_absorption_percent": 13.4}, "ground_state": {"method": "r²SCAN", "program": "dft", "energy_above_hull_meV_per_atom": 84, "magnetic_order": "none"}, "notes_on_the_results": {"notes": ["Every transition is moved up by 0.60 eV, which makes the least direct gap 1.64 eV, as in HSE06. The band gap in HSE06 is 1.08 eV, and without phonons nothing is absorbed between the two.", "The transition across r²SCAN's least direct gap, at Γ, is weak: its Kane energy 2|p|²/m is 0.09 eV, as a mean over polarisations. The first transition at that point whose mean Kane energy is 1 eV or more lies 0.42 eV higher.", "Some polarisation reaches 1 per μm at 1.83 eV, and at 1.93 eV all of them do, a spread of 0.10 eV. The first polarisation lies at 40° from c and the last at 41° from b, 82° apart.", "Up to 9 eV, the mean ε₂, smoothed by 0.1 eV, has peaks of 7.6 at 2.3 eV and 21 at 5.2 eV.", "Light of 589 nm lies above the direct gap, so the index there is the real part of a complex one, which we haven't tested and which can change fast with the wavelength. The mean index doesn't rise from 656 nm to 486, where it is 4.44 and 3.96, so it has no Abbe number.", "Sunlight (AM1.5G) offers 44.5 mA/cm² above the band gap of 1.08 eV, of which a film 500 nm thick on a mirror, with no reflection at its front, absorbs 18.9 by direct transitions. With only the radiative loss of a perfect absorber with that gap, a film's efficiency would be 13.4%. With so indirect a gap a real film also absorbs with a phonon's help, as silicon does, and could be far more efficient.", "Spin–orbit coupling, which is left out, narrows the least direct gap by 0.13 eV, and may move the onsets by as much.", "The remaining notes are on the crystal's structure and ground state.", "At its size, the gap in r²SCAN is typically 20 to 40% too narrow, by our tests, and can be under half the real one."]}, "run_times": {"this_property": ["HSE06 single point with band energies (12 atoms, 80 k-points, bands at 12 k-points): 29 s on 16 vCPUs (AMD EPYC).", "r²SCAN single point with independent-particle optics (12 atoms, 180 k-points, 90-point k-mesh for the optics, 90 bands, k·p interpolation between the k-points): 26 s on 16 vCPUs (AMD EPYC).", "r²SCAN single point with independent-particle optics (12 atoms, 180 k-points, 1 k-point for the optics, 27 empty bands): 19 s on 16 vCPUs (AMD EPYC).", "Together these used 20 vCPU-minutes."]}}